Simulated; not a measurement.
{"formula": "CsNa2Hg2F7", "space_group": "I4/mmm", "property": "relaxed structure and formation energy", "method": {"name": "r²SCAN", "program": "dft", "known_error": "On oxides and halides in our tests, it missed measured formation enthalpies by 0.07 eV per atom and volumes by 1% on average. Its competing phases and elements may have used any of our builds. Put on one zero, their energies agreed within 0.13 meV per atom in nine of ten, but about one magnetic run in fifty ended in another state."}, "notes": ["A learned potential took the relaxation's first steps, and DFT finished it. No distortion of lower symmetry was looked for, except any that an order of spins or orbitals brings, so the crystal may be unstable against one.", "The values with spin–orbit coupling rest on a further run, with no atom moved. All the others leave it out.", "The hull is built from a list of measured and predicted phases of these elements, in the same method. Most of those were relaxed by a learned potential and then loosely by DFT, which in a few left the potential's cell as it was.", "A label such as F1 counts that element's sites, in the structure's order.", "The formation energy is relative to bcc Cs, bcc Na, solid Hg and F₂ molecules.", "Our list of phases has no other structure of this formula, so none was compared.", "The gap of a halide in r²SCAN is typically 25 to 35% too narrow, by our tests.", "With spin–orbit coupling a gap in r²SCAN is usually too narrow, so it needn't be nearer the real one than the gap without."], "structure": {"cell": {"a": 4.601, "c": 18.908}, "sites": [["Cs", "2a", 0, 0, 0], ["Na", "4d", 0, 0.5, 0.25], ["Hg", "4e", 0, 0, 0.3806], ["F", "2b", 0, 0, 0.5], ["F", "4e", 0, 0, 0.2596], ["F", "8g", 0, 0.5, 0.1246]], "relaxed_in": "r²SCAN", "before_relaxation": {"source": "a calculated one from the Alexandria database", "space_group": "I4/mmm", "cell": {"a": 4.686, "c": 19.337}, "sites": [["Cs", "2a", 0, 0, 0], ["Na", "4d", 0, 0.5, 0.25], ["Hg", "4e", 0, 0, 0.3812], ["F", "2b", 0, 0, 0.5], ["F", "4e", 0, 0, 0.2612], ["F", "8g", 0, 0.5, 0.1243]]}}, "values": {"formation_energy_eV_per_atom": -2.283, "energy_above_hull_meV_per_atom": 22, "cohesive_energy_eV_per_atom": 3.11, "band_gap_eV": 1.58, "gap_is_direct": false, "least_direct_gap_eV": 3.37, "density_g_per_cm3": 5.92, "volume_Å3_per_atom": 16.68, "magnetic_order": "none", "formation_energy_with_spin_orbit_eV_per_atom": -2.273, "band_gap_with_spin_orbit_eV": 1.47, "least_direct_gap_with_spin_orbit_eV": 3.23, "dimensions_of_bonding": 3, "is_polar": false, "nearest_neighbours_Å": {"Hg–F": 2.26, "Na–F": 2.31, "Cs–F": 3.25}, "neighbours": {"Cs": "12 F (4 at 3.25 and 8 at 3.29 Å) [CsF₁₂ cuboctahedron]", "Na": "6 F (4 at 2.31 and 2 at 2.37 Å) [NaF₆ octahedron, angles 85 to 95°]", "Hg": "6 F (1 at 2.26, 1 at 2.29 and 4 at 2.30 Å) [HgF₆ octahedron]", "F1": "2 Hg at 2.26 Å (180° apart) and 4 Cs at 3.25 Å", "F2": "1 Hg at 2.29 Å and 4 Na at 2.31 Å", "F3": "2 Hg at 2.30 Å, 1 Na at 2.37 Å and 2 Cs at 3.29 Å"}, "shortest_distances_of_other_pairs_Å": {"Na–Na": 3.25, "Na–Hg": 3.37, "Cs–Hg": 3.96}, "lowest_mixture_of_other_formulas": [{"formula": "CsHgF3", "space_group": "Pm-3m", "share_of_atoms": 0.417, "formation_energy_eV_per_atom": -2.203, "structure_is_from": "the Materials Project"}, {"formula": "NaF", "space_group": "Fm-3m", "share_of_atoms": 0.333, "formation_energy_eV_per_atom": -2.951, "structure_is_from": "the Materials Project"}, {"formula": "HgF2", "space_group": "Fm-3m", "share_of_atoms": 0.25, "formation_energy_eV_per_atom": -1.614, "structure_is_from": "the Materials Project"}], "energy_above_that_mixture_meV_per_atom": 22}, "notes_on_the_results": {"notes": ["Through its 6 F, Na shares edges with 4 Na and 4 Hg, and corners with 4 Na (Na–F–Na 171°). Through its 6 F, Hg shares edges with 4 Na, and corners with 5 Hg (Hg–F–Hg 175 to 180°). That count leaves out Cs.", "No moments survive from a start with parallel spins.", "The band gap is indirect, from the zone-boundary point k = (0.5, 0.5, 0.5) to Γ. The least direct gap lies at a point near k = (0.18, 0, 0). Here k is in the reciprocal axes of the conventional cell."]}, "run_times": {"relaxation_and_ground_state": ["The learned potential PET-MAD, first guess at the structure, which DFT may not use (12 atoms): 9 s on 4 vCPUs (AMD EPYC).", "r²SCAN single point, 3 runs (12 atoms): from 6 s (75 k-points, spin-polarised) to 7 s (243 k-points) on 4 vCPUs, summing to 19 s.", "r²SCAN relaxation (12 atoms, 75 k-points, 5 steps): 10 s on 4 vCPUs (AMD EPYC).", "r²SCAN single point with band energies, 3 runs (12 atoms, 75 k-points): from 8 s (bands at 10 k-points) to 20 s (bands at 50 k-points) on 4 vCPUs (Intel Xeon), summing to 41 s.", "r²SCAN+SOC single point with band energies, 2 runs (12 atoms, 36 k-points): 6 s (bands at 12 k-points) and 11 s (with a search for the band edges over many further k-points) on 16 vCPUs (Intel Xeon).", "Together these used 9.8 vCPU-minutes."]}}